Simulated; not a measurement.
{"formula": "AgInHfS4", "space_group": "Imma", "property": "band gap under pressure", "method": {"name": "r²SCAN, from cells of slightly less and more volume with the shape and atoms relaxed, at 0 K", "program": "dft", "known_error": "In our tests of r²SCAN on nine mostly stiff crystals without moments, the gap's dE/d ln V was on average 1.0 eV from the measured one and its dE/dP 7 meV per GPa, though a soft crystal's error per GPa can be many times that."}, "notes": ["The slopes leave out spin–orbit coupling, which can change them.", "The remaining notes are on the crystal's structure and ground state.", "r²SCAN puts Cu's and Ag's filled d levels too high, so such a compound's gap is typically 0.6 to 1.1 eV too narrow, and can close."], "caution": "Some of these results are doubtful; see the notes after them.", "structure": {"cell": {"a": 7.488, "b": 7.605, "c": 11.055}, "sites": [["Ag", "4e", 0, 0.25, 0.6219], ["In", "4a", 0, 0, 0], ["Hf", "4c", 0.25, 0.25, 0.25], ["S", "8h", 0, 0.0212, 0.2471], ["S", "8i", 0.2347, 0.25, 0.0169]], "relaxed_in": "r²SCAN", "starting_structure": "a calculated one from the Alexandria database"}, "values": {"gap_slope_with_pressure_meV_per_GPa": null, "gap_slope_with_log_volume_eV": null, "least_direct_gap_slope_with_log_volume_eV": null, "hydrostatic_bulk_modulus_GPa": 73.3}, "ground_state": {"method": "r²SCAN", "program": "dft", "energy_above_hull_meV_per_atom": 17, "band_gap_eV": 1.0, "band_gap_with_spin_orbit_eV": 0.99, "magnetic_order": "none"}, "notes_on_the_results": {"notes": ["With 2% less and more volume (steps of 0.02 in ln V), and the shape and atoms relaxed, the pressure changes by +1.54 and −1.39 GPa, which is a bulk modulus of 73.3 GPa. Each 1% of volume changes a by 0.31%, b by 0.32% and c by 0.38%.", "The r²SCAN gap changes by −18 meV when squeezed and by +9 meV when stretched. Those make no single slope. The squeezed side alone gives a dE/d ln V of 0.88 eV and the stretched side 0.45, and neither counts as a result.", "The least direct gap changes by −18 meV when squeezed and by +9 meV when stretched. Those make no single slope. The squeezed side alone gives a dE/d ln V of 0.88 eV and the stretched side 0.45, and neither counts as a result."]}, "run_times": {"this_property": ["r²SCAN relaxation in a fixed cell, 8 runs (14 atoms, 5×5×5 k-mesh): from 11 s to 19 s (both of those: 4 steps) on 16 vCPUs (AMD EPYC), summing to 1.9 min.", "r²SCAN single point with band energies, 2 runs (14 atoms, bands at 37 k-points): 19 s (3×3×3 k-mesh) and 22 s (72 k-points) on 4 vCPUs (AMD EPYC).", "r²SCAN single point with band energies (14 atoms, 72 k-points, bands at 37 k-points): 8 s on 16 vCPUs (AMD EPYC).", "Together these used 36 vCPU-minutes."]}}